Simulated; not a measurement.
{"formula": "Sc3NiRu2", "space_group": "P4/mmm", "property": "relaxed structure and formation energy", "method": {"name": "r²SCAN", "program": "dft", "known_error": "On alloys and other crystals with few anions or none in our tests, it missed measured formation enthalpies by 0.05 eV per atom and volumes by 1.5% on average. Its competing phases and elements may have used any of our builds. Put on one zero, their energies agreed within 0.13 meV per atom in nine of ten, but about one magnetic run in fifty ended in another state."}, "notes": ["A learned potential took the relaxation's first steps, and DFT finished it. No distortion of lower symmetry was looked for, except any that an order of spins or orbitals brings, so the crystal may be unstable against one.", "The hull is built from a list of measured and predicted phases of these elements, in the same method. Most of those were relaxed by a learned potential and then loosely by DFT, which in a few left the potential's cell as it was.", "In our tests the cohesive energies of 22 transition metals missed by 0.4 eV per atom on average, and a compound carries its elements' errors in proportion.", "The states at the Fermi level are averaged over about 0.1 eV.", "A label such as Sc1 counts that element's sites, in the structure's order.", "The formation energy is relative to hcp Sc (ferromagnetic in r²SCAN, unlike the real metal; the moments lower that metal by about 40 meV per Sc atom), ferromagnetic fcc Ni and hcp Ru.", "Our list of phases has no other structure of this formula, so none was compared."], "structure": {"cell": {"a": 3.199, "c": 9.413}, "sites": [["Sc", "1a", 0, 0, 0], ["Sc", "2g", 0, 0, 0.3325], ["Ni", "1d", 0.5, 0.5, 0.5], ["Ru", "2h", 0.5, 0.5, 0.173]], "relaxed_in": "r²SCAN", "before_relaxation": {"source": "a calculated one from the Open Quantum Materials Database", "space_group": "P4/mmm", "cell": {"a": 3.222, "c": 9.427}, "sites": [["Sc", "1a", 0, 0, 0], ["Sc", "2g", 0, 0, 0.3324], ["Ni", "1d", 0.5, 0.5, 0.5], ["Ru", "2h", 0.5, 0.5, 0.1733]]}}, "values": {"formation_energy_eV_per_atom": -0.588, "energy_above_hull_meV_per_atom": 0, "cohesive_energy_eV_per_atom": 5.48, "band_gap_eV": 0.0, "states_at_fermi_level_per_eV_per_atom": 0.36, "unenhanced_sommerfeld_coefficient_mJ_per_K2_per_mol_of_atoms": 0.85, "density_g_per_cm3": 6.82, "volume_Å3_per_atom": 16.06, "magnetic_order": "none", "dimensions_of_bonding": 3, "is_polar": false, "nearest_neighbours_Å": {"Sc–Ru": 2.72, "Sc–Ni": 2.76}, "neighbours": {"Sc1": "8 Ru at 2.79 Å and 6 Sc (2 at 3.13 and 4 at 3.20 Å)", "Sc2": "4 Ru at 2.72 Å, 4 Ni at 2.76 Å and 6 Sc (1 at 3.13, 1 at 3.15 and 4 at 3.20 Å)", "Ni": "8 Sc at 2.76 Å, 2 Ru at 3.08 Å and 4 Ni at 3.20 Å", "Ru": "8 Sc (4 at 2.72 and 4 at 2.79 Å), 1 Ni at 3.08 Å and 5 Ru (4 at 3.20 and 1 at 3.26 Å)"}, "lowest_mixture_of_other_formulas": [{"formula": "Sc4NiRu3", "space_group": "P4/mmm", "share_of_atoms": 0.667, "formation_energy_eV_per_atom": -0.587, "structure_is_from": "Alexandria"}, {"formula": "Sc2NiRu", "space_group": "P4/mmm", "share_of_atoms": 0.333, "formation_energy_eV_per_atom": -0.584, "structure_is_from": "OQMD"}], "energy_above_that_mixture_meV_per_atom": -2}, "notes_on_the_results": {"notes": ["The relaxed crystal is itself among the listed phases, one from OQMD.", "No lower state came from starting with parallel or opposed spins."]}, "run_times": {"relaxation_and_ground_state": ["The learned potential PET-OMat, first guess at the structure, which DFT may not use (6 atoms): 10 s on 4 vCPUs (AMD EPYC).", "r²SCAN single point, 12 runs: from 5 s (6 atoms, 100 k-points, spin-polarised) to 21 s (12 atoms, 200 k-points, spin-polarised, light settings) on 4 vCPUs (AMD EPYC), summing to 2.0 min.", "r²SCAN relaxation (6 atoms, 384 k-points, 5 steps): 9 s on 4 vCPUs (AMD EPYC).", "r²SCAN single point with band energies (6 atoms, 432 k-points, bands at 234 k-points): 9 s on 4 vCPUs (AMD EPYC).", "Together these used 9.8 vCPU-minutes."]}}